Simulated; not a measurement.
{"formula": "Cu2MnGaSe4", "space_group": "I-4", "property": "electric field gradients and quadrupole couplings", "method": {"name": "r²SCAN", "program": "dft", "known_error": "In our tests on 74 crystals, none a known magnet or with a U, 83 quadrupole couplings lay typically 10% from the measured ones, but small ones can be far off, and in four salts with nearly degenerate d orbitals Fe's Mössbauer splittings were mostly 1.6 to 3 times too large."}, "notes": ["The gradients are for atoms at rest. Vzz is the tensor's principal value of largest size. A coupling is the size of eQVzz/h, for the isotope's tabulated quadrupole moment Q (Stone, IAEA, INDC(NDS)-0833, 2021). A site's number counts its element's sites in the structure's order.", "The gradients are those of the magnetic state, whose order, uneven filling of the orbitals or slight distortion can give a site a gradient or an asymmetry that the structure's symmetry forbids. Where it makes a site's atoms differ, the largest is given. An NQR line leaves out the hyperfine field of that order, which would split it.", "The remaining notes are on the crystal's structure and ground state.", "Without a U, r²SCAN can turn an insulating sulfide or selenide with moments into a metal, as r²SCAN did GaV₄S₈ in our tests, though most such metals had no gap in HSE06 either.", "r²SCAN can give a metal moments that are too large, or that the real one lacks, and can choose the wrong order."], "caution": "Some of these results are doubtful; see the notes after them.", "structure": {"cell": {"a": 5.594, "c": 11.277}, "sites": [["Cu", "2a", 0, 0, 0], ["Cu", "2c", 0, 0.5, 0.25], ["Mn", "2b", 0, 0, 0.5], ["Ga", "2d", 0, 0.5, 0.75], ["Se", "8g", 0.2413, 0.2446, 0.1272]], "relaxed_in": "r²SCAN", "starting_structure": "a calculated one from the Materials Project"}, "values": {"sites": {"Cu1": {"Vzz_1e21_V_per_m2": 0.03}, "Cu2": {"Vzz_1e21_V_per_m2": -0.19, "asymmetry": 0.0, "Vzz_axis": "along c", "isotope": "63Cu", "quadrupole_coupling_size_MHz": 1.02, "highest_NQR_line_MHz": 0.511}, "Mn": {"Vzz_1e21_V_per_m2": -0.64, "asymmetry": 0.0, "isotope": "55Mn", "quadrupole_coupling_size_MHz": 5.08, "highest_NQR_line_MHz": 1.52}, "Ga": {"Vzz_1e21_V_per_m2": 0.07, "asymmetry": 0.0, "isotope": "69Ga", "quadrupole_coupling_size_MHz": 0.275, "highest_NQR_line_MHz": 0.138}, "Se": {"Vzz_1e21_V_per_m2": 13.7, "asymmetry": 0.15}}}, "ground_state": {"method": "r²SCAN", "program": "dft", "energy_above_hull_meV_per_atom": 11, "magnetic_order": "ferromagnetic"}, "notes_on_the_results": {"notes": ["At Cu1, a coarser mesh of k-points changes the gradient by 73%.", "At Cu2, a coarser mesh of k-points changes the gradient by 13%.", "By Löwdin's projections, Cu1's d orbitals hold 9.73 electrons, and dxy + dx²−y² − (dxz + dyz)/2 − dz² is +0.03, with z along the axis of Vzz; Cu2's d orbitals hold 9.74 electrons, and dxy + dx²−y² − (dxz + dyz)/2 − dz² is −0.02, with z along the axis of Vzz. These counts move charge from anions to cations, so they compare only between sites with like neighbours, and to about 0.03 electron. A positive imbalance makes Vzz more positive, but uneven p orbitals, which aren't counted, often outweigh it.", "At Mn, Ga and Se, a coarser mesh of k-points may change the gradient by up to a quarter, or by 0.04 × 10²¹ V/m² where it is small.", "At Cu1 the asymmetry comes out as 0.00, with Vzz along c, and 63Cu's coupling and highest NQR line as 0.162 and 0.081 MHz. Only Vzz is given as a value, and it shows only that the gradient is near zero, since in a metal so small a one may be mostly the k-mesh's noise.", "The remaining notes are on the crystal's structure and ground state.", "The Mn ions lie on a symmetry axis and, by a rough count from the net moment, may have their d level partly filled. Uniform strains that split it led to no clearly lower state, but no run started from a Jahn–Teller distortion that alternates from ion to ion. So r²SCAN could have missed a gap that needs such a distortion, or an order of the orbitals or charges."]}, "run_times": {"this_property": ["r²SCAN single point with electric field gradients, 2 runs (8 atoms, spin-polarised): 87 s (1,024 k-points) and 2.7 min (2,304 k-points) on 16 vCPUs (AMD EPYC).", "r²SCAN single point (8 atoms, 600 k-points, spin-polarised): 59 s on 16 vCPUs (AMD EPYC).", "Together these used 82 vCPU-minutes."]}}